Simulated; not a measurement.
{"formula": "ZnBeS2", "space_group": "P-4m2", "property": "Pockels effect", "method": {"name": "r²SCAN perturbation theory for χ⁽²⁾, the Raman tensors, the Born charges and the vibrations at Γ, in a clamped cell at 0 K and at low optical frequency", "program": "The DFT code, with our own scripts for combining those by Veithen, Gonze and Ghosez's formula", "known_error": "In our tests on ten bulk crystals with gaps over 1.5 eV in r²SCAN, a main entry was typically 16% from the measured one and 0.6 to 1.3 times it, but three or four times off against films of AlN and GaN, and other entries were rougher."}, "notes": ["r is in Voigt's notation, with x, y and z along a, b and c. Symmetry gives the entries that aren't listed, and all change sign in the inverted crystal.", "Each largest value is over all polarisations of the light and directions of the field. The field's sense, which isn't given, is the one that makes r positive, and its parts' signs follow that.", "A field E changes the refractive index n by −n³rE/2.", "The remaining notes are on the crystal's structure and ground state.", "The gap in r²SCAN is typically 20 to 30% too narrow, by our tests."], "values": {"largest_r_pm_per_V": 0.83, "largest_n3r_pm_per_V": 9.95, "largest_n3r_over_the_permittivity_along_the_field_pm_per_V": 1.23, "of_the_largest_r": {"light_polarised": "at θ = 49° from z and φ = 0° from x", "field": "at θ = 68° from z and φ = 0° from x", "electrons_part_pm_per_V": 0.83, "ions_part_pm_per_V": 0.0, "clamped_permittivity_along_the_field": 8.07, "vibrations_that_give_most": [{"frequency_cm-1": 151, "part_pm_per_V": 0.48, "kinetic_energy": "50% on S, 36% on Zn and 14% on Be"}, {"frequency_cm-1": 474, "part_pm_per_V": -0.23, "kinetic_energy": "80% on Be and 20% on S"}, {"frequency_cm-1": 319, "part_pm_per_V": -0.21, "kinetic_energy": "83% on S and 17% on Zn"}]}, "r_pm_per_V": {"r51": 0.78, "r13": 0.54}, "electrons_parts_pm_per_V": {"r51": 0.73, "r13": 0.75}, "ions_parts_pm_per_V": {"r51": 0.05, "r13": -0.21}, "refractive_indices_for_light_polarised": {"across c": 2.274, "along c": 2.299}}, "structure": {"cell": {"a": 3.608, "c": 5.189}, "sites": [["Zn", "1a", 0, 0, 0], ["Be", "1c", 0.5, 0.5, 0.5], ["S", "2g", 0, 0.5, 0.2772]], "relaxed_in": "r²SCAN", "starting_structure": "a calculated one from the Open Quantum Materials Database"}, "ground_state": {"method": "r²SCAN", "program": "dft", "energy_above_hull_meV_per_atom": 32, "magnetic_order": "none"}, "notes_on_the_results": {"notes": ["The electrons' response keeps r²SCAN's own gap, which is about 3.6 eV on its k-mesh, though a mesh can miss the band edges. The cell is clamped, as above its acoustic resonances, so the part that a piezoelectric strain adds is left out.", "The product n³r is largest for about the same light and field as r.", "The ratio of n³r to the clamped permittivity along the field is largest for about the same light and field as r."]}, "run_times": {"this_property": ["r²SCAN DFPT Raman tensors and χ⁽²⁾ with their ground state (4 atoms, 75 k-points, 700-point k-mesh for the density and further k-points of its own for the field's response): 20 s on 16 vCPUs (Intel Xeon).", "r²SCAN DFPT Γ-point phonons, permittivity and Born charges with their ground state (4 atoms, 150 k-points, further k-points of its own for the field's response): 21 s on 4 vCPUs (Intel Xeon).", "Together these used 6.7 vCPU-minutes."]}}